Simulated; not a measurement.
{"formula": "MgGaAlF6", "space_group": "P312", "property": "orbital make-up of the electronic states", "method": {"name": "r²SCAN, with Löwdin's projections of the states", "program": "our DFT code", "known_error": "In our tests on 61 crystals, our DFT code and VASP agreed within 0.05 eV on a centre and 1 point on a share nine times in ten, but another choice of orbitals often changes a share by 10 to 60% of itself, and typically moves a centre by 0.1 eV, or by 0.3 for an early metal's d and 0.7 for a metal's p."}, "notes": ["Our DFT code projects the states on free atoms' orbitals, made orthogonal by Löwdin's method, and our own script averages over energy, so counts and shares are approximate.", "A shell's centre is the mean energy of the middle 80% of its filled states, over all its element's atoms, and its marks are the means around their 10% and 90% points. Its count includes its share of the bonds, so a formally empty shell has one too.", "What a shell has below the lowest energy that is counted, as in the 2s bands of N, O and F, is left out, so its count can be short.", "Energies are from the valence-band top, and states are counted down to −12 eV, or −17 for Ga 4s. A shell may have gaps between its marks, so its centre is a mean and needn't be a level. Weight in a distant band can pull a mark far out, and the centre too.", "The shares of the highest filled and the lowest empty state are means over any states that are degenerate with them. Those within 0.3 eV can differ, since a flatter band nearby can outweigh that state.", "The rest of the states lies in shells that aren't named, such as most elements' outer s, or in no orbital, as between the atoms. Most metals' empty p shells aren't projected on, so their neighbours' counts and shares take in part of that weight.", "The remaining notes are on the crystal's structure and ground state.", "The gap of a halide in r²SCAN is typically 25 to 35% too narrow, by our tests."], "structure": {"cell": {"a": 5.104, "c": 5.622}, "sites": [["Mg", "1a", 0, 0, 0], ["Ga", "1d", "1/3", "2/3", 0.5], ["Al", "1e", "2/3", "1/3", 0], ["F", "6l", 0.3584, 0.0553, 0.8185]], "relaxed_in": "r²SCAN", "starting_structure": "a calculated one from the Alexandria database"}, "values": {"filled_shells": {"Ga 4s": {"electrons_per_atom": 1.9, "centre_eV": -1.13, "lower_mark_eV": -5.1, "upper_mark_eV": -0.2}, "Ga 4p": {"electrons_per_atom": 0.4, "centre_eV": -4.15, "lower_mark_eV": -5.6, "upper_mark_eV": -3.1}, "Al 3p": {"electrons_per_atom": 0.5, "centre_eV": -5.09, "lower_mark_eV": -5.6, "upper_mark_eV": -3.1}, "F 2p": {"electrons_per_atom": 5.7, "centre_eV": -3.94, "lower_mark_eV": -5.6, "upper_mark_eV": -2.8}}, "shares_within_0.3_eV_of_the_valence_band_top_percent": {"Ga 4s": 69, "F 2p": 28, "Al 3p": 1, "the rest": 2}, "shares_within_0.3_eV_of_the_conduction_band_bottom_percent": {"Ga 4p": 84, "F 2p": 5, "Al 3p": 2, "the rest": 9}, "shares_of_the_highest_filled_state_percent": {"Ga 4s": 68, "F 2p": 30, "Al 3p": 1, "the rest": 1}, "shares_of_the_lowest_empty_state_percent": {"Ga 4p": 84, "F 2p": 5, "Al 3p": 1, "the rest": 11}}, "ground_state": {"method": "r²SCAN", "program": "our DFT code", "energy_above_hull_meV_per_atom": 123, "magnetic_order": "none"}, "run_times": {"this_property": ["Our DFT code, r²SCAN single point with density of states (9 atoms, 180 k-points, 1,690-point k-mesh for the density of states): 10 s on 16 vCPUs (AMD EPYC)."]}}